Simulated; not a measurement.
{"formula": "C15H9BF2O3", "space_group": "P-1", "property": "effective masses", "method": {"name": "r²SCAN+rVV10 without spin–orbit coupling or phonons, as the bare bands' conductivity masses, averaged over each edge's carriers at 300 K", "program": "The DFT code and BoltzTraP2 26.3.1"}, "notes": ["A carrier's mass is the harmonic mean over directions.", "The distance to the next band is the least at one k-point, among the states within 0.1 eV of the edge.", "A density-of-states mass gives the effective density of states at 300 K, and can lie under the conductivity mass where a band isn't parabolic.", "Values are capped at 50 mₑ. A heavier mass is only rough, and the interpolation's noise can make it far too light.", "Coordinates of k are in the reciprocal axes of the conventional cell."], "caution": "The crystal's structure or ground state is in some doubt; see the notes after the results.", "values": {"electron_mass_mₑ": 7.6, "electron_masses_by_direction_mₑ": {"at 8° from [01−1]": 4.0, "at 3° from a": 8.0, "at 10° from [1−1−1]": "over 50"}, "electron_density_of_states_mass_mₑ": 8.3, "effective_density_of_conduction_states_at_300_K_per_cm3": 6e+20, "conduction_bottom_at": "zone-boundary point k = (0.5, 0.5, 0.5)", "distance_to_the_next_conduction_band_eV": 0.18, "hole_mass_mₑ": 12, "hole_masses_by_direction_mₑ": {"at 7° from a": 6.3, "at 12° from [01−1]": 13, "at 7° from [1−1−1]": "over 50"}, "hole_density_of_states_mass_mₑ": 9.1, "effective_density_of_valence_states_at_300_K_per_cm3": 6.9e+20, "valence_top_at": "zone-boundary point k = (0.5, 0.5, 0)", "distance_to_the_next_valence_band_eV": 0.21}, "structure": {"cell": {"a": 6.972, "b": 9.568, "c": 9.647, "alpha": 74.39, "beta": 78.14, "gamma": 71.69}, "sites": [["C", "2i", 0.006, 0.3522, 0.4083], ["C", "2i", 0.0438, 0.1984, 0.4174], ["C", "2i", 0.0721, 0.4438, 0.2818], ["C", "2i", 0.146, 0.1365, 0.2987], ["C", "2i", 0.1744, 0.3824, 0.1609], ["C", "2i", 0.2094, 0.2274, 0.1705], ["C", "2i", 0.2202, 0.8744, 0.95], ["C", "2i", 0.2432, 0.4782, 0.0286], ["C", "2i", 0.2585, 0.731, 0.9246], ["C", "2i", 0.2593, 0.9885, 0.8349], ["C", "2i", 0.334, 0.4402, 0.8977], ["C", "2i", 0.3382, 0.9612, 0.6954], ["C", "2i", 0.3435, 0.7009, 0.7866], ["C", "2i", 0.3844, 0.5499, 0.7768], ["C", "2i", 0.382, 0.8187, 0.671], ["H", "2i", 0.0086, 0.8718, 0.4829], ["H", "2i", 0.0418, 0.5634, 0.2751], ["H", "2i", 0.0788, 0.599, 0.5007], ["H", "2i", 0.1781, 0.0166, 0.3053], ["H", "2i", 0.1621, 0.8927, 0.0587], ["H", "2i", 0.2302, 0.1012, 0.8521], ["H", "2i", 0.29, 0.1787, 0.0788], ["H", "2i", 0.3658, 0.0538, 0.6082], ["H", "2i", 0.4466, 0.793, 0.5656], ["B", "2i", 0.4743, 0.3269, 0.7058], ["O", "2i", 0.2111, 0.623, 0.0382], ["O", "2i", 0.3828, 0.3067, 0.8627], ["O", "2i", 0.4671, 0.494, 0.6637], ["F", "2i", 0.3266, 0.7598, 0.31], ["F", "2i", 0.3565, 0.2978, 0.6248]], "relaxed_in": "r²SCAN+rVV10", "starting_structure": "a measured one from the Crystallography Open Database"}, "ground_state": {"method": "r²SCAN+rVV10", "program": "dft", "energy_above_hull_meV_per_atom": 206, "magnetic_order": "none"}, "notes_on_the_results": {"notes": ["Electrons, whose edge lies at the zone-boundary point k = (0.5, 0.5, 0.5): 3.96 mₑ at 8° from [01−1], 8.01 at 3° from a and 60 at 10° from [1−1−1], with a harmonic mean of 7.61. Their density-of-states mass, with all bands and valleys, is 8.31 mₑ. At the edge's own wavevector, the next band lies 0.42 eV higher. Among the states within 0.1 eV of the edge, that vertical distance falls to about 0.18 eV.", "Holes, whose edge lies at the zone-boundary point k = (0.5, 0.5, 0): 6.26 mₑ at 7° from a, 12.7 at 12° from [01−1] and 110 at 7° from [1−1−1], with a harmonic mean of 12.1. Their density-of-states mass, with all bands and valleys, is 9.12 mₑ. At the edge's own wavevector, the next band lies 0.42 eV lower. Among the states within 0.1 eV of the edge, that vertical distance falls to about 0.21 eV.", "The remaining notes are on the crystal's structure and ground state.", "Its volume ends 7% smaller than in the measured structure from which it began. The calculation leaves out thermal and zero-point expansion.", "In our tests on crystals of molecules, so narrow a gap in r²SCAN+rVV10 was typically 25 to 40% narrower than HSE06's, which may itself be too narrow."], "on_the_method": {"known_error": "We have no test on crystals of molecules or on bands as narrow as its electrons' and holes', whose masses depend strongly on the functional, and whose real carriers often hop as small polarons."}}, "run_times": {"this_property": ["r²SCAN+rVV10 single point with band energies, 5 runs (60 atoms, 18 k-points): from 7 s (bands at 2 k-points) to 2.2 min (bands at 320 k-points) on 16 vCPUs (Intel Xeon), summing to 5.2 min.", "BoltzTraP2, band interpolation and Boltzmann transport (60 atoms, 4 bands, 311 irreducible k-points): 2 s on 4 vCPUs (Intel Xeon).", "Together these used 83 vCPU-minutes."]}}